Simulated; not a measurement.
{"formula": "C16H28Cl2Pt", "space_group": "P-1", "property": "effective masses", "method": {"name": "r²SCAN+rVV10 without spin–orbit coupling or phonons, as the bare bands' conductivity masses, averaged over each edge's carriers at 300 K", "program": "The DFT code and BoltzTraP2 26.3.1"}, "notes": ["A carrier's mass is the harmonic mean over directions.", "The distance to the next band is the least at one k-point, among the states within 0.1 eV of the edge.", "A density-of-states mass gives the effective density of states at 300 K, and can lie under the conductivity mass where a band isn't parabolic.", "Spin–orbit coupling on its heavy atoms can change the masses markedly.", "Values are capped at 50 mₑ. A heavier mass is only rough, and the interpolation's noise can make it far too light.", "Coordinates of k are in the reciprocal axes of the conventional cell.", "The remaining notes are on the crystal's structure and ground state.", "In a crystal of molecules, the gap in r²SCAN+rVV10 was typically 35 to 45% narrower than by G₀W₀ in our tests.", "With spin–orbit coupling a gap in r²SCAN+rVV10 is usually too narrow, so it needn't be nearer the real one than the gap without."], "caution": "Some of these results are doubtful; see the notes after them.", "structure": {"cell": {"a": 5.65, "b": 7.347, "c": 9.827, "alpha": 82.97, "beta": 86.83, "gamma": 73.29}, "sites": [["Pt", "1a", 0, 0, 0], ["C", "2i", 0.0427, 0.4942, 0.7612], ["C", "2i", 0.0731, 0.3236, 0.169], ["C", "2i", 0.124, 0.7339, 0.8947], ["C", "2i", 0.1914, 0.9644, 0.6885], ["C", "2i", 0.2012, 0.6814, 0.5508], ["C", "2i", 0.245, 0.8608, 0.8292], ["C", "2i", 0.254, 0.5068, 0.66], ["C", "2i", 0.3168, 0.8389, 0.5756], ["H", "2i", -0.0068, 1.0157, 0.6713], ["H", "2i", 0.0012, 0.7429, 0.5381], ["H", "2i", 0.105, 0.5374, 0.2908], ["H", "2i", 0.1112, 0.3722, 0.8389], ["H", "2i", 0.1727, 0.2085, 0.2436], ["H", "2i", 0.2087, 0.35, 0.0909], ["H", "2i", 0.2186, 0.6362, 0.98], ["H", "2i", 0.2603, 0.09, 0.6806], ["H", "2i", 0.273, 0.6346, 0.4514], ["H", "2i", 0.3052, 0.376, 0.6092], ["H", "2i", 0.3116, 0.9341, 0.4801], ["H", "2i", 0.4178, 0.5011, 0.7169], ["H", "2i", 0.4211, 0.858, 0.8698], ["H", "2i", 0.5134, 0.7738, 0.5979], ["Cl", "2i", 0.3355, 0.8598, 0.1398]], "relaxed_in": "r²SCAN+rVV10", "starting_structure": "a measured one from the Crystallography Open Database"}, "values": {"electron_mass_mₑ": 11, "electron_masses_by_direction_mₑ": {"at 19° from b": 6.9, "at 32° from [1−11]": 14, "at 5° from [10−1]": 18}, "electron_density_of_states_mass_mₑ": 12, "effective_density_of_conduction_states_at_300_K_per_cm3": 1.1e+21, "conduction_bottom_at": "near k = (0.17, 0.5, 0.42)", "distance_to_the_next_conduction_band_eV": 0.05, "hole_mass_mₑ": 24, "hole_masses_by_direction_mₑ": {"along a": 8.5, "at 8° from [01−1]": "over 50", "at 19° from [011]": "over 50"}, "hole_density_of_states_mass_mₑ": 15, "effective_density_of_valence_states_at_300_K_per_cm3": 1.5e+21, "valence_top_at": "zone-boundary point k = (0.5, 0.5, 0)", "distance_to_the_next_valence_band_eV": 0.32}, "ground_state": {"method": "r²SCAN+rVV10", "program": "dft", "energy_above_hull_meV_per_atom": 69, "magnetic_order": "none"}, "notes_on_the_results": {"notes": ["Holes, whose edge lies at the zone-boundary point k = (0.5, 0.5, 0): 8.51 mₑ along a, 240 at 8° from [01−1] and 980 at 19° from [011], with a harmonic mean of 24.4. Their density-of-states mass, with all bands and valleys, is 15.3 mₑ. At the edge's own wavevector, the next band lies 0.50 eV lower. Among the states within 0.1 eV of the edge, that vertical distance falls to about 0.32 eV.", "HSE06 puts the conduction bottom at zone-boundary point k = (0, 0.5, 0.5), so the electrons' masses may differ from these.", "The remaining notes are on the crystal's structure and ground state.", "Its volume ends 8% smaller than in the measured structure from which it began. The calculation leaves out thermal and zero-point expansion."], "on_the_method": {"known_error": "We have no test on crystals of molecules or on bands as narrow as its electrons' and holes', whose masses depend strongly on the functional, and whose real carriers often hop as small polarons."}}, "run_times": {"this_property": ["r²SCAN+rVV10 single point with band energies, 5 runs (47 atoms, 24 k-points): from 6 s (bands at 2 k-points) to 35 s (bands at 306 k-points) on 16 vCPUs, summing to 1.7 min.", "BoltzTraP2, band interpolation and Boltzmann transport (47 atoms, 4 bands, 348 irreducible k-points): 3 s on 4 vCPUs (AMD EPYC).", "Together these used 27 vCPU-minutes."]}}